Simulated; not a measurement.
{"formula": "Hf2ZnIn", "space_group": "P4/mmm", "property": "Bader charges", "method": {"name": "r²SCAN, with Bader's analysis of the density", "program": "our DFT code", "known_error": "In our tests on over 100 crystals, our DFT code's and VASP's mean charges of an element differed by 0.01 e in the median, and by about 0.3 e at most, in perchlorates, where our DFT code's match a calculation with all the electrons."}, "notes": ["A Bader charge is not an oxidation state: in a salt it's usually smaller, and in an alloy it also counts how the atoms share the space.", "Our own script averages the atoms' charges, and gives any maximum of the density on a bond between two like atoms of a non-metal or metalloid to those atoms.", "Electrons between the atoms, as in an electride, count as an atom's unless the density has a maximum there.", "The values leave out spin–orbit coupling."], "structure": {"cell": {"a": 4.319, "c": 4.203}, "sites": [["Hf", "2e", 0, 0.5, 0.5], ["Zn", "1a", 0, 0, 0], ["In", "1c", 0.5, 0.5, 0]], "relaxed_in": "r²SCAN", "starting_structure": "a calculated one from the Alexandria database"}, "values": {"mean_charges_e": {"Hf": 0.86, "Zn": -0.77, "In": -0.95}, "mean_basin_volumes_Å3": {"Hf": 17.7, "Zn": 19.0, "In": 23.9}}, "ground_state": {"method": "r²SCAN", "program": "our DFT code", "energy_above_hull_meV_per_atom": 63, "magnetic_order": "none"}, "run_times": {"this_property": ["Our DFT code, r²SCAN single point with Bader charges (4 atoms, 2,662 k-points): 42 s on 4 vCPUs (Intel Xeon)."]}}